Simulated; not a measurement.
{"formula": "BaCaAu2In2", "space_group": "P-3m1", "property": "Mössbauer parameters", "of": {"nucleus": "197Au"}, "method": {"name": "r²SCAN", "program": "dft", "known_error": "Those of linear gold(I) were 11 to 38% too small, and those of square-planar gold(III) up to 1.9 mm/s off, most of all where the measured one is near zero."}, "notes": ["Spin–orbit coupling is left out, which can move the gradients at and beside Au and In. In our tests it moved some heavy elements' by next to nothing, and Bi's in Bi₂Se₃ by over half.", "The line was fitted to shifts from −1.47 to +2.45 mm/s, so one outside that range may be further off."], "values": {"sites": {"Au": {"isomer_shift_mm_per_s": null, "quadrupole_splitting_mm_per_s": 2.19, "Vzz_1e21_V_per_m2": 20.7, "asymmetry": 0, "Vzz_axis": "along c (towards a neighbouring In)"}}}, "structure": {"cell": {"a": 4.871, "c": 8.042}, "sites": [["Ba", "1a", 0, 0, 0], ["Ca", "1b", 0, 0, 0.5], ["Au", "2d", "1/3", "2/3", 0.3081], ["In", "2d", "1/3", "2/3", 0.6966]], "relaxed_in": "r²SCAN", "starting_structure": "a calculated one from the Alexandria database"}, "ground_state": {"method": "r²SCAN", "program": "dft", "energy_above_hull_meV_per_atom": 24, "magnetic_order": "none"}, "notes_on_the_results": {"notes": ["The parameters are for atoms at rest. Velocities are for the γ ray of 77.3 keV. The splitting has the sign of eQVzz, for the ground level's tabulated quadrupole moment Q of +547 mb (Stone, IAEA, INDC(NDS)-0833, 2021).", "At Au the isomer shift comes out as +4.33 mm/s.", "By Löwdin's projections in the DFT code, Au's d orbitals hold 9.64 electrons, and dxy + dx²−y² − (dxz + dyz)/2 − dz² is −0.03, with z along the axis of Vzz. These counts move charge from anions to cations, so they compare only between sites with like neighbours, and to about 0.03 electron. A positive imbalance makes Vzz more positive, but uneven p orbitals, which aren't counted, often outweigh it.", "The isomer shift is against a source in Pt, from the density at the nucleus by a straight line that is fitted to the measured shifts of 12 sites. It misses those by nearly a fifth of their range, so the shift isn't given as a value."]}, "run_times": {"this_property": ["r²SCAN single point with electric field gradients (6 atoms, 2,890 k-points): 81 s on 4 vCPUs (Intel Xeon).", "r²SCAN single point with electric field gradients on a coarser k-mesh as a check (6 atoms, 1,352 k-points): 41 s on 4 vCPUs (Intel Xeon).", "r²SCAN single point (6 atoms, 600 k-points): 15 s on 4 vCPUs (AMD EPYC).", "Together these used 9.1 vCPU-minutes."]}}